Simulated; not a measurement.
{"formula": "EuYGe2O7", "space_group": "C2", "property": "magnetic ground state among collinear orders", "method": {"name": "r²SCAN", "program": "dft", "known_error": "On compounds whose moments are Eu's in our tests, it told rightly whether a magnet has a net moment or is an antiferromagnet in 40 of 65, gave a net moment to 25 of the 51 antiferromagnets, and gave moments to all 6 that have no magnetic order. Its competing phases and elements may have used any of our builds. Put on one zero, their energies agreed within 0.13 meV per atom in nine of ten, but about one magnetic run in fifty ended in another state."}, "notes": ["The moments are spins alone, and a site's is that within a sphere whose radius is about 0.4 of its atom's shortest bond.", "r²SCAN puts Eu's filled 4f levels too high, which narrows the gap of a compound of divalent Eu or closes it, and its volume can be 5% too small. It also binds trivalent Eu too weakly, by about 0.6 eV for each Eu atom beyond its usual error, in our test against measurement.", "Beside the open 4f shell of trivalent Ce, Eu or Yb, the gap in r²SCAN usually opens at the 4f levels, and was 4 to 8 times too narrow in our tests on five oxides."], "caution": "Some of these results are doubtful; see the notes after them.", "values": {"magnetic_order": "ferromagnetic", "kind_of_order_is_decided_in_this_method": false, "net_moment_μB_per_formula_unit": 6.0, "magnetisation_T": 0.44, "site_moments_μB": {"Eu": 5.94}, "list_of_orders": [{"order": "parallel spins", "energy_meV_per_magnetic_atom": 0}, {"order": "spins opposed in all of the Eu–Eu pairs at 4.93 Å and all at 5.83 Å", "energy_meV_per_magnetic_atom": 0.3}, {"order": "spins opposed in none of the Eu–Eu pairs at 4.93 Å and half at 5.83 Å", "energy_meV_per_magnetic_atom": 0.4}, {"order": "spins opposed in all of the Eu–Eu pairs at 4.93 Å and half at 5.83 Å", "energy_meV_per_magnetic_atom": 0.4}]}, "structure": {"cell": {"a": 7.083, "b": 9.267, "c": 4.928, "beta": 102.06}, "sites": [["Eu", "2a", 0, 0, 0], ["Y", "2a", 0, 0.6114, 0], ["Ge", "4c", 0.2238, 0.2998, 0.4105], ["O", "2b", 0, 0.2655, 0.5], ["O", "4c", 0.1072, 0.8045, 0.276], ["O", "4c", 0.226, 0.4577, 0.2173], ["O", "4c", 0.2508, 0.6469, 0.7878]], "relaxed_in": "r²SCAN", "starting_structure": "a calculated one from the Alexandria database"}, "ground_state": {"method": "r²SCAN", "program": "dft", "energy_above_hull_meV_per_atom": 28}, "notes_on_the_results": {"notes": ["By their coarse meshes of k-points, the list's energies can be several meV off.", "The lowest orders that were compared lie within 1 meV per magnetic atom of each other, so in this method the crystal would order only below about 10 K, if at all, unless other pairs of spins couple more strongly.", "Its Eu has a moment of about 6 μB, which marks it as trivalent, or nearly so. The real trivalent ion has no moment in its ground state, since its orbital moment, which is left out here, cancels its spin. r²SCAN also puts its one empty majority-spin 4f level at or just above the Fermi level, which closes any real gap or makes it far too narrow.", "The magnetic order is undecided, since the lowest states are too close to rank with confidence. One of them has opposed spins and no net moment, and the values are for another.", "This is the lowest state found from six collinear starts. The list's distances and energies, per Eu, are from rougher runs with fewer k-points, on the structure relaxed from parallel spins. With the full k-points, and relaxed only where that promised a gain, the best other state lies 0.3 meV per Eu higher. The gap depends on the order: in r²SCAN and on the same k-points, another state, with opposed spins and no net moment, has a gap that is 0.06 eV wider. In the rougher runs, an opposed order at +0.7 meV per Eu has a gap in r²SCAN that is 0.12 eV wider than parallel spins'. The list leaves out further states, from +0.5 up."]}}